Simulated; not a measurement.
{"formula": "Fr2NaYbAt6", "space_group": "Fm-3m", "property": "Bader charges", "method": {"name": "r²SCAN+rVV10, with Bader's analysis of the density", "program": "our DFT code", "known_error": "In our tests on over 100 crystals, our DFT code's and VASP's mean charges of an element differed by 0.01 e in the median, and by about 0.3 e at most, in perchlorates, where our DFT code's match a calculation with all the electrons."}, "notes": ["A Bader charge is not an oxidation state: in a salt it's usually smaller, and in an alloy it also counts how the atoms share the space.", "Our own script averages the atoms' charges, and gives any maximum of the density on a bond between two like atoms of a non-metal or metalloid to those atoms.", "Electrons between the atoms, as in an electride, count as an atom's unless the density has a maximum there.", "The values leave out spin–orbit coupling.", "The remaining notes are on the crystal's structure and ground state.", "Nearly all the compounds of At and Fr from which the hull is built are copies of like elements' compounds, so a missing competing phase is likelier than usual.", "r²SCAN binds trivalent Yb too weakly, by about 0.6 eV for each Yb atom beyond its usual error, and divalent YbCl₂ by 0.4, in our tests against measurement. It also puts Yb's filled 4f levels too high, which narrows the gap of a compound of divalent Yb or closes it. Spin–orbit coupling, left out unless a result names it, is strong in At. In our r²SCAN tests it raised four astatides' formation energies by 0.2 eV per At atom, lowered KAtF₄'s by as much, and narrowed the astatides' gaps by up to 0.9 eV.", "r²SCAN+rVV10 can give a metal moments that are too large, or that the real one lacks, and can choose the wrong order."], "caution": "The crystal's structure or ground state is in some doubt; see the notes after the results.", "values": {"mean_charges_e": {"Fr": 0.84, "Na": 0.85, "Yb": 1.67, "At": -0.7}, "mean_basin_volumes_Å3": {"Fr": 49.5, "Na": 9.5, "Yb": 16.7, "At": 58.8}}, "structure": {"cell": {"a": 12.42}, "sites": [["Fr", "8c", 0.25, 0.25, 0.25], ["Na", "4a", 0, 0, 0], ["Yb", "4b", 0.5, 0.5, 0.5], ["At", "24e", 0.2521, 0, 0]], "relaxed_in": "r²SCAN+rVV10", "starting_structure": "a guess, made by putting other elements into another crystal's structure, with its cell estimated from like compounds, by learned potentials and a fit to DFT's volumes"}, "ground_state": {"method": "r²SCAN+rVV10", "program": "our DFT code", "energy_above_hull_meV_per_atom": 24, "magnetic_order": "ferromagnetic", "kind_of_order_is_decided_in_this_method": false}, "notes_on_the_results": {"notes": ["The remaining notes are on the crystal's structure and ground state.", "One compound that might be among its lowest competing phases, Yb₆At₁₃ (structure by analogy, space group P-1, with 38 atoms in its primitive cell), went uncalculated, so the energy above the hull may be too low.", "Spin–orbit coupling takes the ground state's largest spin moment from 0.56 to 0.36 μB."]}, "run_times": {"this_property": ["Our DFT code, r²SCAN+rVV10 single point with Bader charges (20 atoms, 96 k-points, spin-polarised): 4.2 min on 16 vCPUs (Intel Xeon)."]}}